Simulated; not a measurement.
{"formula": "YInO3", "space_group": "P6_3cm", "property": "point defect", "of": {"defect": "N on O's site", "site": ["O", "4b", "1/3", "2/3", 0.2422]}, "method": {"name": "HSE06 supercell at one k-point, with the atoms relaxed from where r²SCAN left them after a search in PBEsol, and corrected for its size, with r²SCAN's changes of energy in a larger supercell of 210 atoms", "program": "VASP 6.6.1, with our DFT code for the band gap and the permittivities, and pydefect 0.10.1 for the correction", "known_error": "Only two deep acceptors' levels were checked, which were 0.06 and 0.13 eV deeper than measured; those tests had no larger supercell and no relaxation in the hybrid."}, "notes": ["Each charge's spin was chosen at a k-point that splits degenerate levels, and in PBEsol unless another came close there, so a higher one may be the true one. Only the nearest neighbours are listed, so longer bonds may be left out. An element's sites are numbered in the order in which the structure lists them.", "The remaining notes are on the crystal's structure and ground state.", "The gap in r²SCAN is typically 20 to 30% too narrow, by our tests."], "caution": "Some of these results are doubtful; see the notes after them.", "values": {"host_band_gap_eV": 3.59, "stable_charges": null, "transition_levels": [{"charges": "+3/+2", "above_valence_band_eV": 0.9, "below_conduction_band_eV": 2.68}, {"charges": "+2/0", "above_valence_band_eV": null, "below_conduction_band_eV": null}, {"charges": "0/-1", "above_valence_band_eV": 1.93, "below_conduction_band_eV": 1.66}], "capture_of_a_carrier": {"charge_before": -1, "captures": "hole", "zero_phonon_line_eV": 1.93, "relaxation_energy_eV": 1.2, "mean_phonon_energy_meV": 45, "huang_rhys_factor": 26.9, "classical_barrier_to_nonradiative_capture_eV": 0.11, "emission_peak_if_radiative_eV": 0.72, "emission_width_at_300_K_eV": 0.65}}, "structure": {"cell": {"a": 6.288, "c": 12.27}, "sites": [["Y", "2a", 0, 0, 0], ["Y", "4b", "1/3", "2/3", 0.0356], ["In", "6c", 0.3334, 0, 0.2702], ["O", "2a", 0, 0, 0.3022], ["O", "4b", "1/3", "2/3", 0.2422], ["O", "6c", 0.3059, 0, 0.0991], ["O", "6c", 0.3622, 0, 0.4397]], "relaxed_in": "r²SCAN", "starting_structure": "a measured one from the Crystallography Open Database"}, "ground_state": {"method": "r²SCAN", "program": "our DFT code", "energy_above_hull_meV_per_atom": 4, "magnetic_order": "none"}, "notes_on_the_results": {"notes": ["Charges from +3 to −1 were calculated, in a supercell of 90 atoms whose images lie 10.9 Å apart. There, at one mean-value k-point, away from Γ, VASP relaxed 92 defect structures with PBEsol, and then, with r²SCAN, the best at each charge that the defect held. A relaxation stops, often at its first step in the second functional, once it is predicted to gain under 4 meV more in the first or 8 meV in the second, and that gain is counted. One that runs out of steps may have up to 50 meV left. The size correction (after Kumagai and Oba) uses a static permittivity of 12.5 to 12.7 by axis. Each of three sites of O had its own search through the charges. The numbers here are for the site O2, on which the defect costs least in r²SCAN, to within 0.05 eV, at a charge of 0. Of the four sites that O has, only three were calculated.", "VASP then relaxed the perfect cell and five of the defect's structures in HSE06, on the same lattice. The perfect cell's atoms moved by up to 0.01 Å, which gained 0.01 eV, and the defect's structures were given the same moves beforehand. The valence-band top is the perfect cell's highest level, moved by r²SCAN's step from its k-point to the true top. The gap of 3.59 eV is HSE06's by our DFT code on r²SCAN's structure, plus the 0.02 eV by which relaxing widened it at the cell's k-point.", "The study in r²SCAN has these doubts. The closed shell at a charge of +1 came out unstable beside a stable open one, from whose structure it wasn't started. So a lower form or spin of it may have been missed, and its energy and levels aren't settled. That charge may be the lowest in mid-gap, so the energy there isn't settled. The hybrid started only from its structures, so a level beside a charge of +1 isn't settled here either.", "With r²SCAN, VASP also relaxed the states that are stable or nearly so in a larger supercell, of 210 atoms whose images lie 13.8 Å apart, and corrected them likewise. That changed their energies by −0.02 eV at +3, 0.00 eV at +2, 0.00 eV at +1, −0.01 eV at 0 and −0.01 eV at −1. HSE06 wasn't run in that cell, and its energies at those charges are given the same changes.", "As the Fermi level rises through the gap, the defect's charge seems to go from +3 to +2, then 0, then −1. (+3/+2) lies 0.90 eV above the valence-band top and 2.68 eV below the conduction-band bottom. (+2/0) isn't settled, and came out 1.20 eV above the valence-band top and 2.39 eV below the conduction-band bottom. It takes more than one electron at once (negative U), and there the charge +1 lies 0.14 eV higher. (0/−1) lies 1.93 eV above the valence-band top and 1.66 eV below the conduction-band bottom.", "Counting from the valence-band top, the study from r²SCAN's energies, in HSE06's gap of 3.57 eV on r²SCAN's structure, has (+3/+2) at 0.93 eV; (+2/0) at 1.07 eV; (0/−1) at 1.96 eV. Not all of that study's levels are settled.", "At a charge of −1, it has 3 In at 2.08 Å and 1 Y at 2.42 Å, where O had 3 In at 2.12 Å and 1 Y at 2.54 Å. At a charge of 0, with one unpaired electron and 76% of the atoms' spin on one N, it has 3 In at 2.12 Å and 1 Y at 2.95 Å, where O had 3 In at 2.12 Å and 1 Y at 2.54 Å, and lies 0.3 Å off the site. At a charge of +2, with one unpaired electron and 83% of the atoms' spin on one N and one O, it has 1 O at 1.35 Å and 2 In at 2.11 to 2.30 Å, where O had 3 In at 2.12 Å and 1 Y at 2.54 Å (of which 1 Y is now 3.58 Å away and 1 In is now 2.41 Å away), and lies 0.8 Å off the site, and one O atom has moved 1.1 Å towards the defect's site. At a charge of +3, with two unpaired electrons and 86% of the atoms' spin on one N and one O, it has 1 O at 1.25 Å and 1 In at 2.31 Å, where O had 3 In at 2.12 Å and 1 Y at 2.54 Å (of which 1 Y is now 3.70 Å away and 2 In are now 2.48 to 2.59 Å away), and lies 0.9 Å off the site, and one O atom has moved 1.0 Å towards the defect's site.", "The defect's own relaxation in HSE06 gained 0.03 eV at +3, 0.02 eV at +2, 0.02 eV at +1, 0.01 eV at 0 and 0.01 eV at −1.", "At a charge of −1 the defect can capture a hole from the valence-band top, which frees 1.93 eV. The atoms then move, by 3.0 amu^½ Å in mass-weighted distance, and give 1.20 eV to phonons, so the emission peaks at 0.72 eV. Of that relaxation, 0.30 eV is the correction for the cell's size, mostly for the ions' polarisation beyond it. The motion and its forces are only those within the cell. By the forces that set off that motion, the phonons' mean energy is 45 meV, and so the Huang–Rhys factor is 27. That makes the band 0.55 eV wide at half its height in the cold, and 0.65 eV at 300 K. The two states' parabolas cross 0.11 eV up, which is the classical barrier to capture without light. Any error in HSE06's gap passes into these energies. Stiff modes rule the phonons' mean energy, so the Huang–Rhys factor is a lower bound. In our one test, HSE06 put the emission of C in GaN 0.6 eV too low.", "The levels on the other sites are only for information, and are from r²SCAN's energies in the first supercell, counted from HSE06's valence-band top. On O4 it costs 0.61 eV more in mid-gap, and has (+3/+2) at 1.02 eV; (+2/0) at 1.35 eV; (0/−1) at 2.27 eV. On O3 it costs 0.78 eV more in mid-gap, and has (+3/+2) at 0.75 eV; (+2/0) at 1.46 eV; (0/−1) at 2.24 eV.", "HSE06 often makes so wide a gap too narrow, by a few tenths of an eV or, in the widest, by over 2 eV, so levels may lie further from one edge or both than is given, and one just inside the true gap may be missed.", "The remaining notes are on the crystal's structure and ground state.", "Learned potentials relaxed some other structures of this formula and put them higher, and DFT didn't calculate them, so one may still be lower."]}, "run_times": {"this_property": ["Our DFT code, r²SCAN single point (30 atoms, 32 k-points): 22 s on 4 vCPUs (Intel Xeon 6975P-C).", "Our DFT code, HSE06 single point with band energies (30 atoms, 32 k-points, bands at 3 k-points): 97 s on 16 vCPUs (AMD EPYC).", "Our DFT code, r²SCAN single point with band energies (30 atoms, 75 k-points, bands at 4 k-points): 42 s on 4 vCPUs (Intel Xeon Platinum 8488C).", "Our DFT code, r²SCAN DFPT Γ-point phonons, permittivity and Born charges with their ground state (30 atoms, 75 k-points, further k-points of its own for the field's response): 14 min on 4 vCPUs (Intel Xeon Platinum 8375C).", "pydefect, finite-size charge corrections, 104 runs: 2 to 4 s each on 4 vCPUs, summing to 4.5 min.", "Its runs, timed or not, include those on the perfect crystal, and the semilocal search for the defect's structures."]}}